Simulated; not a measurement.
{"formula": "Y4O", "space_group": "Pm-3m", "property": "magnetic ground state among collinear orders", "method": {"name": "r²SCAN", "program": "dft", "known_error": "On metals with no moment on V to Ni or in an f shell in our tests, it told rightly whether a magnet has a net moment or is an antiferromagnet in 4 of 7, gave moments to 7 of 18 that have no magnetic order, and made weak magnets' moments several times too large. Its competing phases and elements may have used any of our builds. Put on one zero, their energies agreed within 0.13 meV per atom in nine of ten, but about one magnetic run in fifty ended in another state."}, "notes": ["The moments are spins alone, and a site's is that within a sphere whose radius is about 0.4 of its atom's shortest bond.", "A label such as Y1 counts that element's sites, in the structure's order.", "r²SCAN can give a metal moments that are too large, or that the real one lacks, and can choose the wrong order."], "caution": "Some of these results are doubtful; see the notes after them.", "structure": {"cell": {"a": 5.001}, "sites": [["Y", "1a", 0, 0, 0], ["Y", "3c", 0, 0.5, 0.5], ["O", "1b", 0.5, 0.5, 0.5]], "relaxed_in": "r²SCAN", "starting_structure": "a calculated one from the Alexandria database"}, "values": {"magnetic_order": "antiferromagnetic", "kind_of_order_is_decided_in_this_method": true, "net_moment_μB_per_formula_unit": 0.0, "site_moments_μB": {"Y1": [0.73, -0.73], "Y2": [0.13, -0.13, 0.0]}, "list_of_orders": [{"order": "the ground state's order (spins opposed in 1/3 of the Y1–Y1 pairs at 5.01 Å)", "energy_meV_per_magnetic_atom": -73}, {"order": "spins opposed in 2/3 of the Y1–Y1 pairs at 5.01 Å", "energy_meV_per_magnetic_atom": -55}, {"order": "parallel spins", "energy_meV_per_magnetic_atom": 0}, {"order": "no moments", "energy_meV_per_magnetic_atom": 58}]}, "ground_state": {"method": "r²SCAN", "program": "dft", "energy_above_hull_meV_per_atom": 146}, "notes_on_the_results": {"notes": ["By their coarse meshes of k-points, the list's energies can be several meV off.", "Spins are opposed in 1/3 of the Y1–Y1 pairs at 5.00 Å and in 2/3 at 7.07 Å. The spins form alternating (100) layers, 5.0 Å apart.", "This is the lowest state found from five collinear starts. The list's distances and energies, per magnetic atom, are from rougher runs with fewer k-points, on the structure relaxed from parallel spins. With the two compared states relaxed and with the full k-points, this state lies 87 meV per magnetic atom below parallel spins. The atoms that count as magnetic here are 1/4 of the Y.", "In its magnetic order, a distortion strains the crystal by up to 2.6%, which is averaged out in the structure that is given."]}}